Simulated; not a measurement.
{"formula": "Pt3Cu4Au2", "space_group": "C2/m", "property": "electric field gradients and quadrupole couplings", "method": {"name": "r²SCAN", "program": "dft", "known_error": "These runs use's own PAW data, which differ from the ground state's."}, "notes": ["The gradients are for atoms at rest. Vzz is the tensor's principal value of largest size. A coupling is the size of eQVzz/h, for the isotope's tabulated quadrupole moment Q (Stone, IAEA, INDC(NDS)-0833, 2021). A site's number counts its element's sites in the structure's order.", "Spin–orbit coupling is left out, which can move the gradients at and beside Pt and Au. In our tests it moved some heavy elements' by next to nothing, and Bi's in Bi₂Se₃ by over half."], "caution": "Some of these results are doubtful; see the notes after them.", "structure": {"cell": {"a": 8.306, "b": 3.929, "c": 8.079, "beta": 104.46}, "sites": [["Pt", "2a", 0, 0, 0], ["Pt", "4i", 0.3368, 0, 0.4373], ["Cu", "4i", 0.0054, 0, 0.3385], ["Cu", "4i", 0.3351, 0, 0.1106], ["Au", "4i", 0.3308, 0, 0.7837]], "relaxed_in": "r²SCAN", "starting_structure": "a calculated one from the Alexandria database"}, "values": {"sites": {"Pt1": {"Vzz_1e21_V_per_m2": 8.54, "asymmetry": 0.04}, "Pt2": {"Vzz_1e21_V_per_m2": 2.03, "asymmetry": 0.96}, "Cu1": {"Vzz_1e21_V_per_m2": 0.61, "asymmetry": 0.63, "isotope": "63Cu", "quadrupole_coupling_size_MHz": 3.24, "highest_NQR_line_MHz": 1.72}, "Cu2": {"Vzz_1e21_V_per_m2": -1.35, "asymmetry": 0.2, "isotope": "63Cu", "quadrupole_coupling_size_MHz": 7.19, "highest_NQR_line_MHz": 3.62}, "Au": {"Vzz_1e21_V_per_m2": 13.4, "asymmetry": 0.11, "Vzz_axis": "at 54° to its shortest bond (to Cu)", "isotope": "197Au", "quadrupole_coupling_size_MHz": 178, "highest_NQR_line_MHz": 89.1}}}, "ground_state": {"method": "r²SCAN", "program": "dft", "energy_above_hull_meV_per_atom": 44, "magnetic_order": "none"}, "notes_on_the_results": {"notes": ["By Löwdin's projections in the DFT code, Au's d orbitals hold 9.71 electrons, and dxy + dx²−y² − (dxz + dyz)/2 − dz² is −0.03, with z along the axis of Vzz. These counts move charge from anions to cations, so they compare only between sites with like neighbours, and to about 0.03 electron. A positive imbalance makes Vzz more positive, but uneven p orbitals, which aren't counted, often outweigh it.", "The gradient at Pt1 and Pt2 is what is left of large parts that cancel.", "The gradient at Au is less sure than the known error says. Those of linear gold(I) were 11 to 38% too small, and those of square-planar gold(III) up to 1.9 mm/s off, most of all where the measured one is near zero.", "At Pt1, Pt2, Cu1 and Cu2, a coarser mesh of k-points may change the gradient by up to a quarter, or by 0.04 × 10²¹ V/m² where it is small.", "We haven't compared a gradient at Pt1 and Pt2 with measurement, so the known error doesn't cover it.", "Where the asymmetry is near 1, Vzz's sign and axis say little."]}, "run_times": {"this_property": ["r²SCAN single point with electric field gradients (9 atoms, 3,456 k-points): 80 s on 16 vCPUs (Intel Xeon).", "r²SCAN single point with electric field gradients on a coarser k-mesh as a check (9 atoms, 1,536 k-points): 25 s on 16 vCPUs (Intel Xeon).", "r²SCAN single point (9 atoms, 768 k-points): 19 s on 16 vCPUs (AMD EPYC).", "Together these used 33 vCPU-minutes."]}}